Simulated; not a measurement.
{"formula": "BaMo0.5Nb0.5O3", "space_group": "Pm-3m", "property": "random alloy", "of": {"alloy": "BaMo1-xNbxO3", "x": 0.5}, "method": {"name": "r²SCAN+U (U = 2.7 eV on Mo) on a special quasirandom cell of 80 atoms, at 0 K and without the entropy of mixing; the gap is HSE06's without spin–orbit coupling, from that cell's highest filled level to its lowest empty one", "program": "The DFT code, and icet 4.0 for the arrangement", "known_error": "In our one test on a magnet of a 4d or 5d metal HSE06's gap was about 2 eV wider than the measured one, and in 44 magnetic insulators of 3d metals it missed by 0.7 eV on average."}, "notes": ["The gap is that of one small arrangement, whose outermost levels may lie on a few atoms, so it can differ in a larger cell.", "HSE06 can hold up the moments of an open d shell, and open a false gap in a compound that is really a metal, or make a real gap far too wide.", "r²SCAN+U can choose the wrong magnetic order for an end member, or give one to a crystal that really has none.", "The distances are means over each shared site's 6 nearest atoms.", "The formation energy is relative to bcc Ba, bcc Nb, Mo's fitted energy and O₂'s fitted energy."], "caution": "Some of these results are doubtful; see the notes after them.", "structure": {"cell": {"a": 4.115}, "sites": [["Ba", "1a", 0, 0, 0], [{"Mo": 0.5, "Nb": 0.5}, "1b", 0.5, 0.5, 0.5], ["O", "3c", 0, 0.5, 0.5]], "relaxed_in": "r²SCAN+U", "starting_structure": "one between the relaxed BaMoO3 and BaNbO3, both begun in the structure of BaMoO3, which is a calculated one from the Materials Project"}, "values": {"band_gap_eV": 0.49, "mixing_energy_meV_per_atom": -87.4, "interaction_parameter_eV_per_shared_site": -1.748, "formation_energy_eV_per_atom": -3.001, "net_spin_moment_μB_per_atom": null, "mean_sizes_of_spin_moments_in_atomic_spheres_μB": {"Nb": 0.06, "Mo": 1.48}, "density_g_per_cm3": 6.67, "volume_Å3_per_atom": 13.93, "volume_above_vegards_law_percent": 1.9, "mean_nearest_neighbour_distances_Å": {"Mo–O": 2.1, "Nb–O": 2.01}}, "ground_state": {"method": "r²SCAN+U", "program": "dft", "energy_above_hull_meV_per_atom": 37}, "notes_on_the_results": {"notes": ["By a learned potential, BaMoO3 would distort in this structure and gain 3 meV per atom. Its energy and volume leave that out, while the alloy's cell was free to distort, so the mixing energy may be too low, and the departure from Vegard's law may be the distortion's.", "Among measured and predicted phases the hull is of Ba2NbMoO6 (Fm-3m), and lies 124 meV per atom below the end members in this structure, from which the mixing energy is taken.", "The mixing energy takes the end members on their usual meshes, and would be −88.6 meV per atom with them on the cell's own k-points. In our tests on small cells of metals, the k-points left errors of up to 4 meV per atom in the mixing energy.", "The cell's spins were started in the antiferromagnetic order that was found for BaMoO3, with its ions' orbitals filled as in the end members. No other start was tried, so a lower state may exist, and a real alloy's spins may be disordered. The mixing energy is taken from each end member's own lowest state, which for BaNbO3 has no moments.", "The structure is the supercell's average, in BaMoO3's symmetry, and the atoms lie up to 0.11 Å from its sites. A learned potential took the relaxation's first steps, and DFT finished it.", "The crystal lies 37 meV per atom above another structure of this formula, one from Alexandria in space group Fm-3m. That structure has a formation energy of −3.038 eV per atom and 14.0 Å³ per atom, and is listed with 10 atoms in its primitive cell. On its own mesh of k-points, that structure's gap is 1.5 eV in r²SCAN+U (a full calculation may find another magnetic order, and a gap that differs by about 1 eV).", "The lowest calculated mixture of competing phases rests on the fitted energy of Mo, with which that metal's compounds are usually off by 0.1 eV for each of its atoms, and seldom by over 0.3. Alloys and other metal-rich compounds of Mo are left out in r²SCAN+U, and one of them might lower the mixture.", "The cell's net moment of 0.02 μB per atom doesn't count as a value, since it may depend on this one arrangement, and on how its spins were started."]}, "run_times": {"this_property": ["r²SCAN+U single point, 50 runs: from 2 s (5 atoms, 500 k-points, light settings) to 3.6 min (10 atoms, 64 k-points, spin-polarised) on 4 vCPUs, summing to 23 min.", "r²SCAN+U single point, 3 runs (spin-polarised): from 13 s to 80 s (both of those: 20 atoms, 128 k-points, light settings) on 16 vCPUs, summing to 1.8 min.", "r²SCAN+U single point (80 atoms, 108 k-points, spin-polarised): 11 min on 32 vCPUs (AMD EPYC).", "r²SCAN+U search for the lowest filling of the orbitals, 6 runs (spin-polarised, light settings): from 5 s to 82 s (both of those: 10 atoms, 16 k-points) on 4 vCPUs, summing to 4.5 min.", "r²SCAN+U relaxation, 2 runs (5 atoms, spin-polarised): 25 s (9×9×9 k-mesh, 5 steps) and 45 s (588 k-points, 6 steps) on 4 vCPUs.", "r²SCAN+U relaxation, 9 runs (10 atoms, spin-polarised): from 26 s (648 k-points, 4 steps) to 4.1 min (300 k-points, 11 steps) on 16 vCPUs, summing to 17 min.", "r²SCAN+U relaxation (80 atoms, 60 k-points, spin-polarised, 6 steps): 60 min on 32 vCPUs (AMD EPYC).", "r²SCAN+U single point with band energies (10 atoms, 648 k-points, bands at 165 k-points, spin-polarised): 17 s on 16 vCPUs (AMD EPYC).", "r²SCAN+U single point with band energies, 2 runs (80 atoms, 108 k-points, spin-polarised): 45 min (bands at 30 k-points) and 51 min (bands at 114 k-points) on 32 vCPUs (AMD EPYC).", "The learned potential PET-MAD, first guess at the structure, which DFT may not use (10 atoms): 9 s on 4 vCPUs (AMD EPYC).", "r²SCAN single point, 13 runs: from 3 s (10 atoms, 180 k-points, light settings) to 29 s (10 atoms, 180 k-points, spin-polarised, light settings) on 4 vCPUs (AMD EPYC), summing to 2.5 min.", "r²SCAN single point, 2 runs (20 atoms, spin-polarised, light settings): 17 s (90 k-points) and 22 s (96 k-points) on 16 vCPUs.", "r²SCAN relaxation, 2 runs (10 atoms, 5 steps): 13 s (300 k-points) and 25 s (648 k-points) on 16 vCPUs.", "r²SCAN single point with band energies (5 atoms, 1,296 k-points, bands at 283 k-points): 10 s on 4 vCPUs (AMD EPYC).", "The learned potential PET-OMat, relaxations of the shaken end members, with the choice of their supercell (80 atoms): 29 s on 4 vCPUs (Intel Xeon).", "icet and the learned potential PET-OMat, search for a special quasirandom structure, and its relaxation to start DFT from (80 atoms): 21 s on 4 vCPUs (Intel Xeon).", "r²SCAN+U relaxation, with its SCF unconverged (80 atoms, 60 k-points, spin-polarised): 43 min on 32 vCPUs (AMD EPYC).", "r²SCAN+U relaxation, unconverged (80 atoms, 60 k-points, spin-polarised, 6 steps): 12 h on 32 vCPUs (Intel Xeon).", "HSE06 single point with band energies, 2 runs (80 atoms, 4 k-points, bands at 2 k-points, spin-polarised): 21 to 23 min each on 32 vCPUs (AMD EPYC).", "PBEsol+U single point, 2 runs (80 atoms, 4 k-points, spin-polarised): 63 to 92 s each on 16 vCPUs (AMD EPYC).", "PBEsol+U search for the lowest filling of the orbitals (80 atoms, 4 k-points, spin-polarised, light settings): 10 min on 16 vCPUs (Intel Xeon).", "Together these used 535 vCPU-hours.", "Its runs, timed or not, include those on its pure end members."]}}